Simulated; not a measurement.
{"formula": "Zr3O3N2", "space_group": "Cm", "property": "infrared spectrum", "method": {"name": "r²SCAN, from the harmonic vibrations at Γ and the Born charges", "program": "dft", "known_error": "In our tests of r²SCAN on 200 measured infrared and Raman lines of 41 crystals, half of the frequencies were within 1.6% and nine in ten within 7%, soft ones worst, but no intensity was compared with a measurement."}, "notes": ["By symmetry, the optical modes are 30A′ + 15A″, seen in both Raman and infrared spectra.", "Only a few kinds of bond are examined in naming a mode's motion, so it may also stretch others.", "The lines are at their harmonic, transverse frequencies. Stability away from Γ wasn't calculated. Intensities are areas, averaged over directions and for a mole of the formula as it's written. A relative one has the largest as 100. Brackets give the direction of the field that is absorbed. Only the main shares of the kinetic energy are given.", "The remaining notes are on the crystal's structure and ground state.", "The gap in r²SCAN is typically 20 to 30% too narrow, by our tests."], "caution": "The crystal's structure or ground state is in some doubt; see the notes after the results.", "structure": {"cell": {"a": 10.695, "b": 4.01, "c": 10.71, "beta": 90.59}, "sites": [["Zr", "2a", 0, 0, 0], ["Zr", "2a", 0.0063, 0, 0.3839], ["Zr", "2a", 0.045, 0, 0.6924], ["Zr", "2a", 0.6716, 0, 0.193], ["Zr", "2a", 0.7194, 0, 0.5], ["Zr", "2a", 0.7266, 0, 0.8834], ["O", "2a", 0.1098, 0, 0.1952], ["O", "2a", 0.171, 0, 0.8634], ["O", "2a", 0.6166, 0, 0.7005], ["O", "2a", 0.8183, 0, 0.3289], ["O", "2a", 0.8206, 0, 0.0631], ["O", "2a", 0.9075, 0, 0.5561], ["N", "2a", 0.1601, 0, 0.5226], ["N", "2a", 0.565, 0, 0.3633], ["N", "2a", 0.5686, 0, 0.0188], ["N", "2a", 0.9092, 0, 0.8292]], "relaxed_in": "r²SCAN", "starting_structure": "a calculated one from the Materials Project"}, "values": {"infrared_active_lines": 45, "strongest_line_cm-1": 435, "its_intensity_km_per_mol": 3904, "total_intensity_km_per_mol": 13532, "highest_polar_longitudinal_frequency_cm-1": 849, "lines": [{"frequency_cm-1": 110, "symmetry": "A″ (∥ b)", "relative_intensity": 0, "raman_active": true, "kinetic_energy": "Zr 77%, O 17%"}, {"frequency_cm-1": 113, "symmetry": "A′ (⊥ b)", "relative_intensity": 0, "raman_active": true, "kinetic_energy": "Zr 81%"}, {"frequency_cm-1": 116, "symmetry": "A″ (∥ b)", "relative_intensity": 0, "raman_active": true, "kinetic_energy": "Zr 79%, O 20%"}, {"frequency_cm-1": 132, "symmetry": "A′ (⊥ b)", "relative_intensity": 0, "raman_active": true, "kinetic_energy": "Zr 88%"}, {"frequency_cm-1": 137, "symmetry": "A″ (∥ b)", "relative_intensity": 0, "raman_active": true, "kinetic_energy": "O 59%, N 21%, Zr 20%"}, {"frequency_cm-1": 159, "symmetry": "A′ (⊥ b)", "relative_intensity": 0, "raman_active": true, "kinetic_energy": "Zr 97%"}, {"frequency_cm-1": 163, "symmetry": "A″ (∥ b)", "relative_intensity": 0, "raman_active": true, "kinetic_energy": "Zr 81%, O 16%"}, {"frequency_cm-1": 170, "symmetry": "A″ (∥ b)", "relative_intensity": 0, "raman_active": true, "kinetic_energy": "Zr 59%, O 33%"}, {"frequency_cm-1": 186, "symmetry": "A′ (⊥ b)", "relative_intensity": 0, "raman_active": true, "kinetic_energy": "Zr 85%"}, {"frequency_cm-1": 189, "symmetry": "A″ (∥ b)", "relative_intensity": 0, "raman_active": true, "kinetic_energy": "Zr 77%, O 19%"}, {"frequency_cm-1": 198, "symmetry": "A′ (⊥ b)", "relative_intensity": 0, "raman_active": true, "kinetic_energy": "Zr 93%"}, {"frequency_cm-1": 209, "symmetry": "A″ (∥ b)", "relative_intensity": 0, "raman_active": true, "kinetic_energy": "Zr 73%, O 26%"}, {"frequency_cm-1": 223, "symmetry": "A′ (⊥ b)", "relative_intensity": 1, "raman_active": true, "kinetic_energy": "Zr 81%, O 17%"}, {"frequency_cm-1": 226, "symmetry": "A′ (⊥ b)", "relative_intensity": 0, "raman_active": true, "kinetic_energy": "Zr 77%, O 18%"}, {"frequency_cm-1": 231, "symmetry": "A″ (∥ b)", "relative_intensity": 0, "raman_active": true, "kinetic_energy": "O 77%"}, {"frequency_cm-1": 261, "symmetry": "A″ (∥ b)", "relative_intensity": 2, "raman_active": true, "kinetic_energy": "N 55%, O 35%"}, {"frequency_cm-1": 269, "symmetry": "A′ (⊥ b)", "relative_intensity": 14, "raman_active": true, "kinetic_energy": "Zr 85%"}, {"frequency_cm-1": 284, "symmetry": "A′ (⊥ b)", "relative_intensity": 36, "raman_active": true, "kinetic_energy": "O 51%, Zr 34%", "motion": "stretches Zr–O"}, {"frequency_cm-1": 295, "symmetry": "A′ (⊥ b)", "relative_intensity": 6, "raman_active": true, "kinetic_energy": "Zr 70%, O 27%"}, {"frequency_cm-1": 299, "symmetry": "A′ (⊥ b)", "relative_intensity": 3, "raman_active": true, "kinetic_energy": "O 55%, Zr 41%", "motion": "stretches Zr–O"}, {"frequency_cm-1": 316, "symmetry": "A′ (⊥ b)", "relative_intensity": 17, "raman_active": true, "kinetic_energy": "O 66%, Zr 22%", "motion": "stretches Zr–O"}, {"frequency_cm-1": 328, "symmetry": "A′ (⊥ b)", "relative_intensity": 10, "raman_active": true, "kinetic_energy": "O 68%, Zr 19%", "motion": "stretches Zr–O"}, {"frequency_cm-1": 362, "symmetry": "A′ (⊥ b)", "relative_intensity": 4, "raman_active": true, "kinetic_energy": "Zr 55%, O 44%"}, {"frequency_cm-1": 380, "symmetry": "A′ (⊥ b)", "relative_intensity": 35, "raman_active": true, "kinetic_energy": "O 59%, Zr 24%, N 17%", "motion": "stretches Zr–O"}, {"frequency_cm-1": 396, "symmetry": "A′ (⊥ b)", "relative_intensity": 6, "raman_active": true, "kinetic_energy": "O 76%", "motion": "stretches Zr–O"}, {"frequency_cm-1": 409, "symmetry": "A′ (⊥ b)", "relative_intensity": 1, "raman_active": true, "kinetic_energy": "O 75%, N 16%", "motion": "stretches Zr–O"}, {"frequency_cm-1": 435, "symmetry": "A″ (∥ b)", "relative_intensity": 100, "raman_active": true, "kinetic_energy": "O 63%, N 24%", "motion": "stretches Zr–O"}, {"frequency_cm-1": 445, "symmetry": "A′ (⊥ b)", "relative_intensity": 10, "raman_active": true, "kinetic_energy": "O 78%, N 15%", "motion": "stretches Zr–O"}, {"frequency_cm-1": 463, "symmetry": "A′ (⊥ b)", "relative_intensity": 3, "raman_active": true, "kinetic_energy": "O 54%, N 36%", "motion": "stretches Zr–O"}, {"frequency_cm-1": 473, "symmetry": "A′ (⊥ b)", "relative_intensity": 11, "raman_active": true, "kinetic_energy": "O 52%, N 38%", "motion": "stretches Zr–O"}, {"frequency_cm-1": 474, "symmetry": "A″ (∥ b)", "relative_intensity": 10, "raman_active": true, "kinetic_energy": "O 70%, N 23%", "motion": "stretches Zr–O"}, {"frequency_cm-1": 501, "symmetry": "A′ (⊥ b)", "relative_intensity": 30, "raman_active": true, "kinetic_energy": "N 53%, O 40%", "motion": "stretches Zr–O and Zr–N"}, {"frequency_cm-1": 514, "symmetry": "A′ (⊥ b)", "relative_intensity": 3, "raman_active": true, "kinetic_energy": "O 55%, N 41%", "motion": "stretches Zr–O"}, {"frequency_cm-1": 515, "symmetry": "A″ (∥ b)", "relative_intensity": 2, "raman_active": true, "kinetic_energy": "N 63%, O 29%", "motion": "stretches Zr–N"}, {"frequency_cm-1": 530, "symmetry": "A′ (⊥ b)", "relative_intensity": 2, "raman_active": true, "kinetic_energy": "N 56%, O 41%", "motion": "stretches Zr–N and Zr–O"}, {"frequency_cm-1": 534, "symmetry": "A′ (⊥ b)", "relative_intensity": 4, "raman_active": true, "kinetic_energy": "N 78%, O 19%", "motion": "stretches Zr–N"}, {"frequency_cm-1": 566, "symmetry": "A′ (⊥ b)", "relative_intensity": 2, "raman_active": true, "kinetic_energy": "N 75%, O 22%", "motion": "stretches Zr–N"}, {"frequency_cm-1": 579, "symmetry": "A″ (∥ b)", "relative_intensity": 9, "raman_active": true, "kinetic_energy": "O 60%, N 38%", "motion": "stretches Zr–O and Zr–N"}, {"frequency_cm-1": 595, "symmetry": "A″ (∥ b)", "relative_intensity": 0, "raman_active": true, "kinetic_energy": "N 58%, O 40%", "motion": "stretches Zr–N and Zr–O"}, {"frequency_cm-1": 641, "symmetry": "A″ (∥ b)", "relative_intensity": 0, "raman_active": true, "kinetic_energy": "N 77%, O 22%", "motion": "stretches Zr–N"}, {"frequency_cm-1": 642, "symmetry": "A′ (⊥ b)", "relative_intensity": 3, "raman_active": true, "kinetic_energy": "O 51%, N 45%", "motion": "stretches Zr–O and Zr–N"}, {"frequency_cm-1": 671, "symmetry": "A′ (⊥ b)", "relative_intensity": 2, "raman_active": true, "kinetic_energy": "N 73%, O 22%", "motion": "stretches Zr–N"}, {"frequency_cm-1": 709, "symmetry": "A′ (⊥ b)", "relative_intensity": 0, "raman_active": true, "kinetic_energy": "O 68%, N 28%", "motion": "stretches Zr–O"}, {"frequency_cm-1": 720, "symmetry": "A′ (⊥ b)", "relative_intensity": 7, "raman_active": true, "kinetic_energy": "O 59%, N 37%", "motion": "stretches Zr–O"}, {"frequency_cm-1": 794, "symmetry": "A′ (⊥ b)", "relative_intensity": 8, "raman_active": true, "kinetic_energy": "N 83%", "motion": "stretches Zr–N"}]}, "ground_state": {"method": "r²SCAN", "program": "dft", "energy_above_hull_meV_per_atom": 37, "magnetic_order": "none"}, "notes_on_the_results": {"notes": ["The Born charges, as means over directions and each element's atoms, are 5.10 for Zr, −2.73 for O and −3.56 for N. A line's dipole needn't follow from the mean Born charges, since their principal values run from 3.78 to 7.38 for Zr, from −4.47 to −0.85 for O and from −5.70 to −1.18 for N.", "The remaining notes are on the crystal's structure and ground state.", "Another structure of this formula, one from the Materials Project in space group Cm too but with its atoms arranged differently, lies 34 meV per atom below the crystal."]}, "run_times": {"this_property": ["r²SCAN DFPT Γ-point phonons, permittivity and Born charges with their ground state (16 atoms, 48 k-points, further k-points of its own for the field's response): 50 s on 16 vCPUs (AMD EPYC)."]}}